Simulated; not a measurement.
{"formula": "Ag2Nb4O7(SeO3)4", "space_group": "P-1", "property": "refractive index and optical absorption", "method": {"name": "r²SCAN by independent particles, moved to HSE06's gap, without excitons, local fields, phonons or spin–orbit coupling", "program": "dft", "known_error": "In our tests on 54 crystals with direct gaps over 1.2 eV, it missed the refractive index measured below the gap by 3% on average, while Abbe numbers were about a quarter too high, and absorption near the edge was often only half the measured."}, "notes": ["The onsets share the error of HSE06's gap. In our tests on 25 oxides of early transition metals to which it gave 2 to 4 eV, HSE06 missed the measured gap, mostly an edge of absorption, by 0.4 eV on average, and was usually too wide.", "Coordinates of k are in the reciprocal axes of the conventional cell.", "The remaining notes are on the crystal's structure and ground state.", "r²SCAN puts Cu's and Ag's filled d levels too high, so such a compound's gap is typically 0.8 to 1.5 eV too narrow, and can close."], "caution": "Some of these results are doubtful; see the notes after them.", "structure": {"cell": {"a": 3.951, "b": 10.208, "c": 10.978, "alpha": 73.55, "beta": 89.85, "gamma": 81.72}, "sites": [["Ag", "2i", 0.3037, 0.5556, 0.365], ["Nb", "2i", 0.0703, 0.9461, 0.1812], ["Nb", "2i", 0.1685, 0.686, 0.7978], ["Se", "2i", 0.1552, 0.3238, 0.9154], ["Se", "2i", 0.2059, 0.2121, 0.5115], ["O", "1a", 0, 0, 0], ["O", "2i", 0.0431, 0.8713, 0.8035], ["O", "2i", 0.0668, 0.8566, 0.3749], ["O", "2i", 0.1046, 0.7351, 0.1748], ["O", "2i", 0.1104, 0.7306, 0.611], ["O", "2i", 0.1487, 0.6212, 0.9903], ["O", "2i", 0.1942, 0.4753, 0.8047], ["O", "2i", 0.2386, 0.3626, 0.5392], ["O", "2i", 0.3729, 0.3238, 0.2034], ["O", "2i", 0.4672, 0.0738, 0.8079]], "relaxed_in": "r²SCAN", "starting_structure": "a guess, made by putting other elements into another crystal's structure, and relaxing or resizing it with learned potentials"}, "values": {"refractive_index_at_long_wavelengths": 2.06, "electronic_permittivity": 4.22, "refractive_index_at_589_nm": 2.12, "refractive_index_at_589_nm_by_polarisation": {"at 33° from b": 2.08, "at 38° from a": 2.13, "at 30° from c": 2.15}, "birefringence_at_long_wavelengths": 0.064, "birefringence_at_589_nm": 0.069, "abbe_number": 22, "onset_of_direct_absorption_at_1_per_μm_eV": 3.27, "onset_above_band_gap_eV": 0.18, "onset_of_direct_absorption_at_10_per_μm_eV": 4.77, "direct_absorption_at_589_nm_per_μm": 0, "efficiency_of_an_ideal_solar_cell_0.5_μm_thick_by_direct_absorption_percent": 2.0}, "ground_state": {"method": "r²SCAN", "program": "dft", "energy_above_hull_meV_per_atom": 0, "magnetic_order": "none"}, "notes_on_the_results": {"notes": ["Every transition is moved up by 1.13 eV, which makes the least direct gap 3.22 eV, as in HSE06. The band gap in HSE06 is 3.08 eV, and without phonons nothing is absorbed between the two.", "The transition across r²SCAN's least direct gap, at the zone-boundary point k = (0, 0.5, 0.5), is forbidden or nearly so: its Kane energy 2|p|²/m is under 0.01 eV. The first transition at that point whose mean Kane energy is 1 eV or more lies 1.99 eV higher.", "Some polarisation reaches 1 per μm at 3.24 eV, and at 3.82 eV all of them do, a spread of 0.58 eV. The first polarisation lies at 41° from b and the last nearly perpendicular to the bc plane, 88° apart. In between, the strongest absorption falls back to 1.0 per μm, at 3.54 eV.", "Up to 10 eV, the mean ε₂, smoothed by 0.1 eV, has a peak of 5.4 at 6.9 eV.", "Sunlight (AM1.5G) offers 1.4 mA/cm² above the band gap of 3.08 eV, of which a film 500 nm thick on a mirror, with no reflection at its front, absorbs 0.8 by direct transitions. With only the radiative loss of a perfect absorber with that gap, a film's efficiency would be 2.0%.", "Spin–orbit coupling, which is left out, narrows the band gap by 0.05 eV, and may move the onsets by as much."]}, "run_times": {"this_property": ["HSE06 single point with band energies (29 atoms, 24 k-points, bands at 6 k-points): 89 s on 16 vCPUs (AMD EPYC).", "r²SCAN single point with independent-particle optics, 2 runs (29 atoms, 48 k-points): 22 s (1 k-point for the optics, 62 empty bands) and 9.0 min (109 empty bands, k·p interpolation between the k-points) on 16 vCPUs (AMD EPYC).", "Together these used 2.9 vCPU-hours."]}}